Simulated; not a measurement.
{"material": "amorphous Ga₀.₉Ti₀.₁O₁.₁₃N₀.₂₈ on GaAs", "family": "amorphous insulators on silicon, germanium and other cubic channels", "design": {"channel": "GaAs", "host": "Ga", "guest": "Ti", "share": 0.1, "nitrogen": 0.2}, "what": "one periodic stack of amorphous Ga₀.₉Ti₀.₁O₁.₁₃N₀.₂₈ and GaAs(001), with two interfaces", "formula": "Ga107Ti7As40N21O83", "method": "A stack is periodic, with two abrupt interfaces on GaAs(001), and has no native oxide, interlayer, hydrogen or fixed charge. Both of the channel's faces end in Ga. The insulator has just enough extra anions to take the electrons of the faces' cut bonds. The insulator was melted and quenched between the faces by the learned potential PET-MAD, with every mass set to 25 u, under restraints that keep the channel whole, its back bonds free of anions, the anions apart and the film unpolarised. Then r²SCAN relaxed it for up to about eight steps at one k-point, with the channel's inner planes held, and lined up the two sides by the potentials at their atoms. The insulator's edges are medians over 6 cells of the glass alone, which PET-MAD quenched and r²SCAN relaxed. They are from PBE0 with 1/ε∞ of exact exchange, in one snapshot of PET-MAD's zero-point and 300 K vibrations. The channel's edges are HSE06's at r²SCAN's lattice, with the valence edge raised as spin–orbit coupling raises r²SCAN's. The code is our DFT code, but for the channel's lattice and spin–orbit shift and the glass's ε∞, which are VASP's.", "check_against_measurements": {"summary": "This method failed its check, against internal photoemission from one group on 12 channels and photoemission from seven groups on silicon. Between channels, a change in the insulator's conduction edge over the channel's valence edge was 0.68 eV off (root mean square), where 0.5 was allowed and predicting no change gives 0.70. A change of insulator was 0.69 eV off for electrons, against 0.64, and 0.87 for holes, against 0.92. Without silica, both were about twice as far off as predicting no change. Against internal photoemission, the conduction edges of insulators other than silica lay 0.5 eV too low on silicon, on average, and 0.5 eV too high on germanium. Barriers for holes were 0.7 eV too high on average, and Al₂O₃'s and HfO₂'s on silicon 0.9 to 2.3 eV too high. Nine of the alloy channels weren't compared, SiGe among them. The channel's gap, which the barrier for electrons subtracts, is unchecked, as are the density, the permittivity and the bonds.", "properties": {}}, "caveats": ["The potential feels no long-range field, and it sets where the ions near the interface end up, and so the interface's dipole. Melting eight pairs again in r²SCAN moved their mean barriers by up to 0.7 eV, and the standard errors leave that out.", "A stack has a gap if r²SCAN gives it over 0.3 eV at its one k-point. The others are averaged in, and the mean is unsound if they are the majority.", "By our own rule, a cell is partly crystallised if its cations' strongest Bragg peak is over half a perfect crystal's. Glassy ones have 0.15 to 0.4 of it, and some lie between.", "The hybrid's gaps of these glasses can miss those of real films by about 2 eV either way. Silica's is 9.9 eV against a measured 8.9 (Afanas'ev and Stesmans, 2000)."], "this_stack": {"electron_barrier_ev": 0.422, "hole_barrier_ev": 2.305, "r2scan_gap_at_one_k_point_ev": 1.154}, "mean_of_all_stacks": {"electron_barrier_ev": 0.167, "hole_barrier_ev": 2.562, "percent_with_a_gap": 100.0}, "partly_crystallised": false, "strongest_bragg_peak_of_the_cations": 0.253, "mean_atom_of_the_channel_faces": {"bonds_to_insulator_anions": 2.0, "bonds_to_insulator_cations": 0.438, "bonds_along_the_face": 0.0, "share_with_under_four_bonds": 0.125}, "largest_force_left_ev_angstrom": 0.114, "quench_ps": 14.1, "structure_from_learned_potential": {"lattice_angstrom": [[11.336, 0.0, 0.0], [0.0, 11.336, 0.0], [0.0, 0.0, 34.17]], "sites_fractional": [["Ga", 0.9942, 0.0144, 0.4176], ["Ga", 0.2596, 0.2999, 0.4175], ["Ga", 0.9934, 0.4984, 0.4154], ["Ga", 0.2674, 0.7701, 0.4108], ["Ga", 0.4886, 0.9821, 0.4142], ["Ga", 0.7564, 0.3278, 0.4311], ["Ga", 0.5092, 0.4902, 0.4237], ["Ga", 0.7755, 0.8102, 0.4159], ["As", 0.1267, 0.3905, 0.371], ["As", 0.37, 0.1345, 0.3797], ["As", 0.1175, 0.8792, 0.3754], ["As", 0.3848, 0.6241, 0.3748], ["As", 0.6289, 0.3786, 0.3741], ["As", 0.8727, 0.147, 0.3779], ["As", 0.6289, 0.8855, 0.3706], ["As", 0.8756, 0.6419, 0.378], ["Ga", 0.0012, 0.2512, 0.3329], ["Ga", 0.249, 0.0044, 0.3343], ["Ga", 0.0039, 0.7514, 0.3321], ["Ga", 0.2585, 0.5098, 0.3314], ["Ga", 0.5013, 0.2483, 0.3339], ["Ga", 0.7627, 0.0144, 0.3329], ["Ga", 0.5015, 0.7489, 0.332], ["Ga", 0.7516, 0.5057, 0.3333], ["As", 0.125, 0.125, 0.2903], ["As", 0.375, 0.375, 0.2903], ["As", 0.125, 0.625, 0.2903], ["As", 0.375, 0.875, 0.2903], ["As", 0.625, 0.125, 0.2903], ["As", 0.875, 0.375, 0.2903], ["As", 0.625, 0.625, 0.2903], ["As", 0.875, 0.875, 0.2903], ["Ga", 0.0, 0.0, 0.2488], ["Ga", 0.25, 0.25, 0.2488], ["Ga", 0.0, 0.5, 0.2488], ["Ga", 0.25, 0.75, 0.2488], ["Ga", 0.5, 0.0, 0.2488], ["Ga", 0.75, 0.25, 0.2488], ["Ga", 0.5, 0.5, 0.2488], ["Ga", 0.75, 0.75, 0.2488], ["As", 0.125, 0.375, 0.2074], ["As", 0.375, 0.125, 0.2074], ["As", 0.125, 0.875, 0.2074], ["As", 0.375, 0.625, 0.2074], ["As", 0.625, 0.375, 0.2074], ["As", 0.875, 0.125, 0.2074], ["As", 0.625, 0.875, 0.2074], ["As", 0.875, 0.625, 0.2074], ["Ga", 0.0, 0.25, 0.1659], ["Ga", 0.25, 0.0, 0.1659], ["Ga", 0.0, 0.75, 0.1659], ["Ga", 0.25, 0.5, 0.1659], ["Ga", 0.5, 0.25, 0.1659], ["Ga", 0.75, 0.0, 0.1659], ["Ga", 0.5, 0.75, 0.1659], ["Ga", 0.75, 0.5, 0.1659], ["As", 0.125, 0.125, 0.1244], ["As", 0.375, 0.375, 0.1244], ["As", 0.125, 0.625, 0.1244], ["As", 0.375, 0.875, 0.1244], ["As", 0.625, 0.125, 0.1244], ["As", 0.875, 0.375, 0.1244], ["As", 0.625, 0.625, 0.1244], ["As", 0.875, 0.875, 0.1244], ["Ga", 0.9991, 0.9999, 0.0834], ["Ga", 0.2561, 0.2491, 0.0844], ["Ga", 0.003, 0.4927, 0.0827], ["Ga", 0.2552, 0.7467, 0.0839], ["Ga", 0.5107, 0.9919, 0.084], ["Ga", 0.7503, 0.2491, 0.0787], ["Ga", 0.5018, 0.4985, 0.08], ["Ga", 0.7552, 0.7434, 0.0836], ["As", 0.1316, 0.3687, 0.043], ["As", 0.3848, 0.1163, 0.0455], ["As", 0.1195, 0.8623, 0.0443], ["As", 0.381, 0.6341, 0.0398], ["As", 0.6269, 0.377, 0.0328], ["As", 0.8868, 0.1217, 0.0363], ["As", 0.6415, 0.8717, 0.0412], ["As", 0.8798, 0.6202, 0.0407], ["Ga", 0.0445, 0.2212, 0.9967], ["Ga", 0.2231, 0.0172, 0.0137], ["Ga", 0.9996, 0.7456, 0.9971], ["Ga", 0.2246, 0.5263, 0.0059], ["Ga", 0.4909, 0.2383, 0.9983], ["Ga", 0.8133, 0.9441, 0.0035], ["Ga", 0.5189, 0.7534, 0.9977], ["Ga", 0.7462, 0.5334, 0.9926], ["Ga", 0.5182, 0.4424, 0.5612], ["O", 0.8036, 0.5545, 0.9369], ["N", 0.6513, 0.4402, 0.46], ["O", 0.111, 0.9662, 0.5519], ["Ti", 0.605, 0.7597, 0.849], ["O", 0.3028, 0.7387, 0.5974], ["Ga", 0.8468, 0.8389, 0.9156], ["N", 0.1505, 0.1067, 0.9768], ["Ga", 0.4972, 0.7214, 0.7064], ["O", 0.5672, 0.7748, 0.606], ["Ga", 0.8891, 0.7281, 0.6047], ["O", 0.7329, 0.8359, 0.7606], ["O", 0.5827, 0.1513, 0.9619], ["O", 0.9881, 0.3374, 0.9653], ["O", 0.9136, 0.3688, 0.4399], ["N", 0.8895, 0.8425, 0.969], ["Ga", 0.1359, 0.6379, 0.4922], ["O", 0.3312, 0.486, 0.8809], ["O", 0.9909, 0.6183, 0.81], ["O", 0.4088, 0.8357, 0.7345], ["Ti", 0.4606, 0.9877, 0.8608], ["O", 0.1438, 0.3519, 0.8242], ["O", 0.4057, 0.5893, 0.7382], ["Ga", 0.0352, 0.2434, 0.6416], ["Ga", 0.3411, 0.3742, 0.9235], ["Ga", 0.4823, 0.9756, 0.7122], ["O", 0.3686, 0.2622, 0.9636], ["Ga", 0.5295, 0.6168, 0.6214], ["O", 0.4401, 0.622, 0.6666], ["Ga", 0.5476, 0.9702, 0.5132], ["Ga", 0.1955, 0.8204, 0.626], ["Ga", 0.2458, 0.0297, 0.6655], ["O", 0.3283, 0.2061, 0.5954], ["O", 0.8449, 0.127, 0.5699], ["Ga", 0.1535, 0.1428, 0.4867], ["N", 0.8007, 0.7774, 0.6506], ["O", 0.1402, 0.6863, 0.546], ["Ga", 0.8189, 0.4931, 0.5524], ["O", 0.8446, 0.9503, 0.441], ["O", 0.5725, 0.4098, 0.7012], ["Ga", 0.7661, 0.63, 0.6794], ["Ga", 0.413, 0.7551, 0.4756], ["O", 0.816, 0.4453, 0.6867], ["O", 0.6648, 0.5437, 0.6398], ["N", 0.3546, 0.019, 0.9113], ["Ga", 0.1832, 0.6113, 0.9298], ["O", 0.7414, 0.7417, 0.4638], ["Ga", 0.9778, 0.4918, 0.7066], ["Ga", 0.3217, 0.3906, 0.4911], ["Ga", 0.4157, 0.576, 0.7908], ["Ga", 0.6667, 0.5973, 0.4772], ["O", 0.2532, 0.7128, 0.4633], ["Ga", 0.2733, 0.2339, 0.7048], ["O", 0.5749, 0.0138, 0.4596], ["N", 0.4634, 0.8614, 0.9615], ["O", 0.1111, 0.0305, 0.4532], ["Ga", 0.1948, 0.4897, 0.8506], ["O", 0.9303, 0.7306, 0.8839], ["Ga", 0.0492, 0.8245, 0.5395], ["O", 0.5707, 0.6042, 0.8811], ["O", 0.7333, 0.2257, 0.8777], ["O", 0.0576, 0.5199, 0.4659], ["O", 0.8984, 0.3066, 0.6086], ["O", 0.6949, 0.7825, 0.9022], ["Ti", 0.7261, 0.0485, 0.8607], ["N", 0.0358, 0.4486, 0.7569], ["O", 0.0855, 0.1948, 0.5904], ["O", 0.3667, 0.0822, 0.6979], ["O", 0.8958, 0.3136, 0.8077], ["O", 0.5703, 0.035, 0.751], ["Ga", 0.9509, 0.7933, 0.6824], ["N", 0.4569, 0.8374, 0.52], ["Ga", 0.3363, 0.3464, 0.6244], ["Ga", 0.0219, 0.9641, 0.7677], ["Ga", 0.452, 0.7653, 0.5672], ["O", 0.7335, 0.2594, 0.7436], ["N", 0.8871, 0.5663, 0.5958], ["Ga", 0.0868, 0.2946, 0.7731], ["Ga", 0.9137, 0.7539, 0.8284], ["N", 0.8852, 0.8272, 0.5581], ["O", 0.1109, 0.6332, 0.9803], ["Ga", 0.7875, 0.1559, 0.622], ["O", 0.2406, 0.2263, 0.7592], ["Ga", 0.1183, 0.5948, 0.7735], ["O", 0.9305, 0.392, 0.5303], ["Ga", 0.6209, 0.326, 0.5004], ["Ga", 0.412, 0.192, 0.5481], ["O", 0.2454, 0.9806, 0.6141], ["O", 0.2276, 0.753, 0.9139], ["N", 0.9216, 0.6447, 0.7032], ["Ga", 0.736, 0.0483, 0.4678], ["Ga", 0.49, 0.4725, 0.8644], ["Ga", 0.9064, 0.4529, 0.6325], ["O", 0.5084, 0.3565, 0.9041], ["Ga", 0.8424, 0.1955, 0.7733], ["Ti", 0.2582, 0.0848, 0.7898], ["O", 0.9133, 0.1369, 0.6591], ["O", 0.4934, 0.3958, 0.6137], ["N", 0.6204, 0.9279, 0.8341], ["Ga", 0.8425, 0.7544, 0.5076], ["O", 0.1523, 0.1041, 0.827], ["O", 0.5562, 0.871, 0.6793], ["Ga", 0.4223, 0.4805, 0.6981], ["Ga", 0.2626, 0.1388, 0.9375], ["O", 0.3942, 0.8603, 0.4328], ["Ga", 0.9224, 0.5684, 0.8945], ["N", 0.0841, 0.5128, 0.8972], ["O", 0.0014, 0.7573, 0.4913], ["Ga", 0.6644, 0.6371, 0.9231], ["Ga", 0.5074, 0.0103, 0.9419], ["Ga", 0.624, 0.382, 0.6491], ["Ga", 0.0695, 0.3547, 0.9212], ["Ga", 0.8976, 0.4825, 0.7977], ["Ti", 0.1935, 0.0834, 0.574], ["Ga", 0.9511, 0.2453, 0.5571], ["O", 0.8355, 0.9795, 0.8887], ["O", 0.5403, 0.6897, 0.8025], ["O", 0.6677, 0.2344, 0.6426], ["O", 0.2812, 0.4982, 0.9556], ["N", 0.4524, 0.5923, 0.5708], ["O", 0.9885, 0.2563, 0.8841], ["O", 0.2299, 0.87, 0.6782], ["Ga", 0.6665, 0.8677, 0.6388], ["Ga", 0.5972, 0.2224, 0.9095], ["Ga", 0.8567, 0.3147, 0.8605], ["O", 0.0382, 0.7879, 0.6321], ["O", 0.2712, 0.1197, 0.5267], ["Ga", 0.7994, 0.9728, 0.5631], ["O", 0.7207, 0.9613, 0.5152], ["O", 0.2624, 0.5232, 0.5163], ["O", 0.8492, 0.4772, 0.8567], ["O", 0.1443, 0.7171, 0.7425], ["Ga", 0.0215, 0.357, 0.4836], ["N", 0.1919, 0.2984, 0.4697], ["O", 0.5364, 0.0974, 0.5442], ["N", 0.143, 0.1559, 0.678], ["O", 0.7591, 0.5184, 0.77], ["N", 0.994, 0.1409, 0.7568], ["O", 0.0352, 0.4016, 0.6629], ["O", 0.6163, 0.6303, 0.9751], ["O", 0.7725, 0.0825, 0.8064], ["O", 0.4512, 0.8267, 0.8721], ["O", 0.9675, 0.8893, 0.8092], ["Ti", 0.2724, 0.5853, 0.5681], ["N", 0.3241, 0.3638, 0.6789], ["Ga", 0.1351, 0.2281, 0.8597], ["O", 0.0138, 0.2009, 0.5087], ["O", 0.7214, 0.2137, 0.4727], ["O", 0.7202, 0.996, 0.6112], ["Ga", 0.0, 0.0931, 0.702], ["O", 0.4834, 0.4489, 0.8132], ["O", 0.2492, 0.5795, 0.8081], ["Ga", 0.6927, 0.6764, 0.7716], ["O", 0.6759, 0.3999, 0.5485], ["O", 0.5091, 0.6256, 0.4631], ["N", 0.2134, 0.2699, 0.9064], ["Ga", 0.7119, 0.4085, 0.7298], ["O", 0.754, 0.7108, 0.825], ["O", 0.3796, 0.4014, 0.4395], ["N", 0.58, 0.0653, 0.8915], ["O", 0.6435, 0.6551, 0.7187], ["Ti", 0.6746, 0.9642, 0.7816], ["Ga", 0.3527, 0.8439, 0.9199], ["O", 0.9856, 0.9298, 0.7138], ["O", 0.7602, 0.6154, 0.5218], ["O", 0.2474, 0.4641, 0.5986], ["N", 0.4567, 0.3352, 0.522], ["O", 0.3887, 0.0546, 0.8176], ["Ga", 0.2472, 0.8271, 0.7305], ["O", 0.1935, 0.9592, 0.7618]]}, "structure_after_r2scan": {"lattice_angstrom": [[11.336, 0.0, 0.0], [0.0, 11.336, 0.0], [0.0, 0.0, 34.17]], "sites_fractional": [["Ga", 0.9811, 0.0127, 0.4168], ["Ga", 0.2463, 0.2976, 0.4171], ["Ga", 0.9809, 0.4967, 0.4145], ["Ga", 0.2543, 0.77, 0.4092], ["Ga", 0.4765, 0.9809, 0.4128], ["Ga", 0.7387, 0.3306, 0.431], ["Ga", 0.4923, 0.4915, 0.4233], ["Ga", 0.7644, 0.8094, 0.4156], ["As", 0.1171, 0.3896, 0.3704], ["As", 0.362, 0.1357, 0.3793], ["As", 0.1083, 0.8809, 0.3744], ["As", 0.376, 0.6243, 0.3744], ["As", 0.6182, 0.3823, 0.3733], ["As", 0.864, 0.146, 0.3771], ["As", 0.6207, 0.8854, 0.37], ["As", 0.8679, 0.6429, 0.3775], ["Ga", 0.9965, 0.2474, 0.3328], ["Ga", 0.2462, 0.0033, 0.3342], ["Ga", 0.9999, 0.7487, 0.3317], ["Ga", 0.254, 0.506, 0.3312], ["Ga", 0.498, 0.2466, 0.3337], ["Ga", 0.7591, 0.0117, 0.3328], ["Ga", 0.4984, 0.7463, 0.3319], ["Ga", 0.7487, 0.5038, 0.3331], ["As", 0.125, 0.125, 0.2903], ["As", 0.375, 0.375, 0.2903], ["As", 0.125, 0.625, 0.2903], ["As", 0.375, 0.875, 0.2903], ["As", 0.625, 0.125, 0.2903], ["As", 0.875, 0.375, 0.2903], ["As", 0.625, 0.625, 0.2903], ["As", 0.875, 0.875, 0.2903], ["Ga", 0.0, 0.0, 0.2488], ["Ga", 0.25, 0.25, 0.2488], ["Ga", 0.0, 0.5, 0.2488], ["Ga", 0.25, 0.75, 0.2488], ["Ga", 0.5, 0.0, 0.2488], ["Ga", 0.75, 0.25, 0.2488], ["Ga", 0.5, 0.5, 0.2488], ["Ga", 0.75, 0.75, 0.2488], ["As", 0.125, 0.375, 0.2074], ["As", 0.375, 0.125, 0.2074], ["As", 0.125, 0.875, 0.2074], ["As", 0.375, 0.625, 0.2074], ["As", 0.625, 0.375, 0.2074], ["As", 0.875, 0.125, 0.2074], ["As", 0.625, 0.875, 0.2074], ["As", 0.875, 0.625, 0.2074], ["Ga", 0.0, 0.25, 0.1659], ["Ga", 0.25, 0.0, 0.1659], ["Ga", 0.0, 0.75, 0.1659], ["Ga", 0.25, 0.5, 0.1659], ["Ga", 0.5, 0.25, 0.1659], ["Ga", 0.75, 0.0, 0.1659], ["Ga", 0.5, 0.75, 0.1659], ["Ga", 0.75, 0.5, 0.1659], ["As", 0.125, 0.125, 0.1244], ["As", 0.375, 0.375, 0.1244], ["As", 0.125, 0.625, 0.1244], ["As", 0.375, 0.875, 0.1244], ["As", 0.625, 0.125, 0.1244], ["As", 0.875, 0.375, 0.1244], ["As", 0.625, 0.625, 0.1244], ["As", 0.875, 0.875, 0.1244], ["Ga", 0.9985, 0.9991, 0.0833], ["Ga", 0.2546, 0.2499, 0.0841], ["Ga", 0.0019, 0.493, 0.0827], ["Ga", 0.2544, 0.7464, 0.0838], ["Ga", 0.5098, 0.992, 0.0839], ["Ga", 0.7488, 0.2485, 0.0787], ["Ga", 0.5014, 0.4976, 0.0797], ["Ga", 0.7538, 0.7443, 0.0831], ["As", 0.1267, 0.3663, 0.0423], ["As", 0.3803, 0.1139, 0.045], ["As", 0.1156, 0.8588, 0.0437], ["As", 0.3761, 0.6302, 0.0392], ["As", 0.6231, 0.373, 0.0316], ["As", 0.8822, 0.1183, 0.0365], ["As", 0.6357, 0.8699, 0.04], ["As", 0.875, 0.6177, 0.0403], ["Ga", 0.0366, 0.2177, 0.9968], ["Ga", 0.2164, 0.016, 0.0137], ["Ga", 0.9918, 0.7437, 0.9966], ["Ga", 0.2174, 0.5242, 0.0051], ["Ga", 0.4838, 0.2337, 0.9972], ["Ga", 0.8068, 0.9423, 0.0025], ["Ga", 0.5112, 0.7493, 0.9974], ["Ga", 0.7395, 0.53, 0.9924], ["Ga", 0.4963, 0.4391, 0.5608], ["O", 0.7915, 0.5463, 0.9359], ["N", 0.6316, 0.4394, 0.4594], ["O", 0.0848, 0.9703, 0.5496], ["Ti", 0.5863, 0.7499, 0.8494], ["O", 0.2826, 0.7352, 0.5973], ["Ga", 0.832, 0.8297, 0.9152], ["N", 0.1401, 0.1015, 0.9764], ["Ga", 0.473, 0.713, 0.7068], ["O", 0.5458, 0.7705, 0.6054], ["Ga", 0.868, 0.7239, 0.6044], ["O", 0.7065, 0.8293, 0.7589], ["O", 0.5729, 0.1438, 0.9606], ["O", 0.9755, 0.331, 0.9648], ["O", 0.8973, 0.3691, 0.4384], ["N", 0.8802, 0.8383, 0.9678], ["Ga", 0.1193, 0.6389, 0.4911], ["O", 0.3168, 0.4751, 0.879], ["O", 0.9694, 0.6111, 0.8079], ["O", 0.3827, 0.8282, 0.7336], ["Ti", 0.4422, 0.9762, 0.8599], ["O", 0.1268, 0.3414, 0.8234], ["O", 0.3863, 0.5813, 0.7383], ["Ga", 0.0123, 0.2394, 0.6407], ["Ga", 0.3283, 0.3669, 0.9227], ["Ga", 0.4565, 0.9675, 0.7117], ["O", 0.3608, 0.2547, 0.962], ["Ga", 0.505, 0.6132, 0.6211], ["O", 0.4161, 0.615, 0.6663], ["Ga", 0.5299, 0.9694, 0.5122], ["Ga", 0.173, 0.8136, 0.626], ["Ga", 0.2197, 0.0232, 0.6648], ["O", 0.3056, 0.2021, 0.5948], ["O", 0.8255, 0.1219, 0.5689], ["Ga", 0.1352, 0.142, 0.4866], ["N", 0.7773, 0.7729, 0.6498], ["O", 0.1242, 0.6892, 0.5447], ["Ga", 0.7978, 0.4894, 0.5522], ["O", 0.8295, 0.9516, 0.4398], ["O", 0.5491, 0.403, 0.7004], ["Ga", 0.7412, 0.6254, 0.6786], ["Ga", 0.395, 0.7557, 0.4746], ["O", 0.7916, 0.4376, 0.6857], ["O", 0.6413, 0.5393, 0.6386], ["N", 0.3402, 0.0101, 0.9109], ["Ga", 0.1688, 0.6032, 0.929], ["O", 0.7276, 0.7368, 0.4623], ["Ga", 0.9532, 0.4848, 0.7065], ["Ga", 0.3024, 0.3907, 0.4903], ["Ga", 0.396, 0.5674, 0.7909], ["Ga", 0.6481, 0.5958, 0.4773], ["O", 0.2367, 0.7119, 0.4613], ["Ga", 0.2506, 0.2258, 0.7046], ["O", 0.5596, 0.0114, 0.4586], ["N", 0.4518, 0.8539, 0.9606], ["O", 0.0984, 0.0308, 0.4518], ["Ga", 0.1783, 0.4794, 0.8502], ["O", 0.9131, 0.7211, 0.8826], ["Ga", 0.0294, 0.8245, 0.5389], ["O", 0.5575, 0.5926, 0.8801], ["O", 0.7179, 0.2159, 0.8761], ["O", 0.0419, 0.5189, 0.4652], ["O", 0.8733, 0.3032, 0.6074], ["O", 0.6791, 0.7724, 0.9009], ["Ti", 0.7067, 0.0391, 0.8597], ["N", 0.013, 0.4388, 0.7562], ["O", 0.0636, 0.1955, 0.5893], ["O", 0.3432, 0.0754, 0.6961], ["O", 0.8771, 0.3037, 0.807], ["O", 0.5423, 0.0277, 0.7507], ["Ga", 0.9268, 0.7875, 0.6818], ["N", 0.4378, 0.8372, 0.5193], ["Ga", 0.3136, 0.3419, 0.624], ["Ga", 0.9967, 0.9597, 0.7671], ["Ga", 0.4317, 0.7631, 0.5663], ["O", 0.7135, 0.2511, 0.7419], ["N", 0.8676, 0.562, 0.5953], ["Ga", 0.063, 0.2848, 0.7735], ["Ga", 0.8937, 0.7452, 0.8277], ["N", 0.8657, 0.8226, 0.5575], ["O", 0.1023, 0.6296, 0.9795], ["Ga", 0.7656, 0.152, 0.6207], ["O", 0.2167, 0.2139, 0.7587], ["Ga", 0.0978, 0.5835, 0.7729], ["O", 0.908, 0.3892, 0.5291], ["Ga", 0.6001, 0.3238, 0.4996], ["Ga", 0.3897, 0.1909, 0.5474], ["O", 0.218, 0.9747, 0.6132], ["O", 0.2152, 0.7427, 0.9114], ["N", 0.8975, 0.637, 0.7009], ["Ga", 0.7198, 0.0475, 0.4673], ["Ga", 0.4757, 0.462, 0.8629], ["Ga", 0.881, 0.448, 0.6324], ["O", 0.4955, 0.3476, 0.9023], ["Ga", 0.8191, 0.1875, 0.773], ["Ti", 0.2354, 0.0732, 0.7896], ["O", 0.8911, 0.1306, 0.6575], ["O", 0.47, 0.3918, 0.6132], ["N", 0.5994, 0.9184, 0.833], ["Ga", 0.8253, 0.75, 0.5071], ["O", 0.1294, 0.0949, 0.8264], ["O", 0.5322, 0.8642, 0.6788], ["Ga", 0.3986, 0.4736, 0.6979], ["Ga", 0.2512, 0.1322, 0.937], ["O", 0.3814, 0.8586, 0.4308], ["Ga", 0.9081, 0.5592, 0.8939], ["N", 0.0697, 0.5043, 0.8962], ["O", 0.9837, 0.7567, 0.4903], ["Ga", 0.6501, 0.627, 0.9226], ["Ga", 0.4943, 0.0031, 0.9411], ["Ga", 0.6005, 0.3776, 0.6484], ["Ga", 0.057, 0.347, 0.9209], ["Ga", 0.876, 0.4741, 0.7974], ["Ti", 0.1703, 0.0815, 0.5737], ["Ga", 0.9294, 0.2424, 0.556], ["O", 0.8153, 0.9673, 0.8869], ["O", 0.5199, 0.6802, 0.8024], ["O", 0.6447, 0.2313, 0.64], ["O", 0.2691, 0.4914, 0.9543], ["N", 0.4317, 0.5901, 0.5698], ["O", 0.9739, 0.2494, 0.8837], ["O", 0.2034, 0.8643, 0.678], ["Ga", 0.643, 0.8638, 0.6384], ["Ga", 0.5835, 0.2138, 0.9087], ["Ga", 0.8417, 0.3058, 0.8603], ["O", 0.015, 0.7832, 0.6314], ["O", 0.2504, 0.1172, 0.5264], ["Ga", 0.78, 0.9678, 0.5627], ["O", 0.7023, 0.9604, 0.5144], ["O", 0.2442, 0.5244, 0.5153], ["O", 0.8341, 0.4683, 0.8558], ["O", 0.1265, 0.6971, 0.7384], ["Ga", 0.0026, 0.3563, 0.4829], ["N", 0.1741, 0.2972, 0.4688], ["O", 0.5158, 0.0993, 0.5416], ["N", 0.119, 0.1507, 0.6772], ["O", 0.738, 0.5095, 0.769], ["N", 0.9701, 0.1326, 0.7556], ["O", 0.0109, 0.3959, 0.6623], ["O", 0.6086, 0.6252, 0.9749], ["O", 0.7504, 0.0725, 0.8049], ["O", 0.435, 0.8164, 0.8717], ["O", 0.9459, 0.8801, 0.8078], ["Ti", 0.2529, 0.5831, 0.5675], ["N", 0.3003, 0.357, 0.6786], ["Ga", 0.1196, 0.2189, 0.8596], ["O", 0.9936, 0.1997, 0.5072], ["O", 0.703, 0.213, 0.4712], ["O", 0.6979, 0.9913, 0.6102], ["Ga", 0.9759, 0.0874, 0.7009], ["O", 0.4641, 0.438, 0.8116], ["O", 0.229, 0.5689, 0.8071], ["Ga", 0.6712, 0.6687, 0.7711], ["O", 0.6541, 0.3992, 0.5475], ["O", 0.492, 0.6267, 0.4629], ["N", 0.2003, 0.2624, 0.9054], ["Ga", 0.6885, 0.4005, 0.7291], ["O", 0.7344, 0.703, 0.8235], ["O", 0.3641, 0.4001, 0.4387], ["N", 0.5616, 0.0581, 0.89], ["O", 0.6206, 0.648, 0.718], ["Ti", 0.6492, 0.957, 0.7807], ["Ga", 0.3362, 0.8367, 0.9207], ["O", 0.961, 0.9239, 0.7128], ["O", 0.7428, 0.6126, 0.5213], ["O", 0.2284, 0.4594, 0.5969], ["N", 0.4357, 0.3339, 0.5211], ["O", 0.3667, 0.041, 0.8166], ["Ga", 0.2209, 0.8174, 0.7301], ["O", 0.1686, 0.9484, 0.7613]]}, "definitions": "The barrier for holes is the channel's valence edge less the insulator's, and that for electrons is the insulator's conduction edge less the channel's. By our own rule, the glass's valence edge passes over one filled level for every 20 anions, which in oxides usually puts it 0.2 to 0.7 eV under the highest, and with nitrogen can put it further. Its conduction edge passes over up to as many empty levels that are spread over fewer than ten atoms.", "run_times": ["r²SCAN and HSE06 on the channel's crystal in our DFT code (8 atoms): 46 s on 16 vCPUs (Intel Xeon).", "melt, quench and vibrations of the glass with PET-MAD, 6 runs (123 atoms): 1,016 to 3,246 s each on 4 vCPUs (AMD EPYC, Intel Xeon).", "r²SCAN relaxation of the glass in our DFT code, 6 runs (123 atoms): 162 to 761 s each on 16 vCPUs (AMD EPYC, Intel Xeon).", "levels of the glass in our DFT code, once with HSE06 and twice with dielectric-dependent PBE0, 6 runs (123 atoms): 412 to 1,396 s each on 16 vCPUs (AMD EPYC, Intel Xeon).", "melt and quench of the insulator on the channel with PET-MAD, 10 runs (258 atoms): 1,329 to 2,389 s each on 16 vCPUs (AMD EPYC).", "r²SCAN relaxation of the stack in our DFT code, 10 runs (258 atoms): 232 to 903 s each on 16 vCPUs (AMD EPYC, Intel Xeon)."]}